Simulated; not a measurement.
{"formula": "Cr3B7O13Br", "space_group": "F-43c", "property": "electronic permittivity and Born charges", "method": {"name": "HSE06 perturbation theory, with the ions held, on the structure from r²SCAN+U (U = 1 eV on Cr), in its magnetic order and averaged over that order's domains", "program": "dft", "known_error": "In our tests of HSE06 on 15 magnetic insulators, beside four in which it gave no value or didn't finish, the electronic permittivity was typically 6% from the measured one, and no crystal's mean error was much over 10%, except in two compounds of Eu, whose values were 20 and 51% too high."}, "notes": ["The indices and the reflectance, at normal incidence, hold well below the gap and above the vibrations, and the polarisability is by Clausius and Mossotti's relation.", "Tensors have x along a and y in the plane of a and b, and a Born tensor is that of the atom at its site's listed position, with a row for each direction of the field. An element's sites are numbered in the structure's order.", "The structure's stability wasn't tested in HSE06.", "The remaining notes are on the crystal's structure and ground state.", "In our tests on oxides, the gap in r²SCAN with a U missed measured ones by 0.5 eV on average, and was about as often too wide as too narrow.", "r²SCAN+U can choose the wrong magnetic order, or give one to a crystal that really has none."], "caution": "The crystal's structure or ground state is in some doubt; see the notes after the results.", "values": {"electronic_permittivity": 3.37, "refractive_index": 1.83, "principal_refractive_indices": [1.835, 1.835, 1.835], "birefringence": 0.0, "reflectance_below_the_gap": 0.087, "electronic_polarisability_Å3_per_formula_unit": 23.6, "electronic_permittivity_tensor": [[3.37, 0, 0], [0, 3.37, 0], [0, 0, 3.37]], "born_charges_e": [{"site": "Cr", "mean": 2.31, "tensor": [[2.25, 0, 0], [0, 2.34, 0], [0, 0, 2.34]]}, {"site": "B1", "mean": 2.48, "tensor": [[2.58, 0, 0], [0, 2.42, 0.09], [0, -0.09, 2.42]]}, {"site": "B2", "mean": 2.57, "tensor": [[2.57, 0.05, 0.08], [0.08, 2.57, 0.05], [0.05, 0.08, 2.57]]}, {"site": "O1", "mean": -2.09}, {"site": "O2", "mean": -1.77, "tensor": [[-1.3, -0.06, 0.44], [-0.05, -1.98, 0.02], [0.49, 0.08, -2.03]]}, {"site": "Br", "mean": -1.32}]}, "structure": {"cell": {"a": 12.141}, "sites": [["Cr", "24c", 0, 0.25, 0.25], ["B", "24d", 0.25, 0, 0], ["B", "32e", 0.0799, 0.0799, 0.0799], ["O", "8a", 0, 0, 0], ["O", "96h", 0.0191, 0.0963, 0.1797], ["Br", "8b", 0.25, 0.25, 0.25]], "relaxed_in": "r²SCAN+U (U = 1 eV on Cr)", "starting_structure": "a measured one from the Crystallography Open Database"}, "ground_state": {"method": "r²SCAN+U", "program": "dft", "energy_above_hull_meV_per_atom": 0, "magnetic_order": "antiferromagnetic"}, "notes_on_the_results": {"notes": ["The remaining notes are on the crystal's structure and ground state.", "The lowest calculated mixture of competing phases rests on the fitted energy of Cr, with which that metal's compounds are usually off by 0.1 eV for each of its atoms, and seldom by over 0.3. Alloys and other metal-rich compounds of Cr are left out in r²SCAN+U, and one of them might lower the mixture."]}, "run_times": {"this_property": ["HSE06 single point (48 atoms, 2×2×2 k-mesh, spin-polarised): 3.0 min on 16 vCPUs (Intel Xeon).", "HSE06 DFPT permittivity and Born charges with their ground state (48 atoms, 2×2×2 k-mesh, further k-points of its own for the field's response, spin-polarised): 18 min on 32 vCPUs (Intel Xeon).", "Together these used 10 vCPU-hours."]}}